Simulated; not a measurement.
{"formula": "Ba4RhSbO8", "space_group": "Cmmm", "property": "point defect", "of": {"defect": "N on O's site", "site": ["O", "8o", 0.2535, 0, 0.2576]}, "method": {"name": "HSE06 supercell at one k-point, with the atoms held where r²SCAN left them after a search in PBEsol, and corrected for its size", "program": "VASP 6.6.1, with our DFT code for the band gap and the permittivities, and pydefect 0.10.1 for the correction"}, "notes": ["Each charge's spin was chosen at a k-point that splits degenerate levels, and in PBEsol unless another came close there, so a higher one may be the true one. Only the nearest neighbours are listed, so longer bonds may be left out."], "caution": "Some of these results are doubtful; see the notes after them.", "values": {"host_band_gap_eV": 1.84, "stable_charges": [1, 0, -1], "transition_levels": [{"charges": "+1/0", "above_valence_band_eV": 0.66, "below_conduction_band_eV": 1.18}, {"charges": "0/-1", "above_valence_band_eV": 1.4, "below_conduction_band_eV": 0.44}]}, "structure": {"cell": {"a": 5.76, "b": 13.321, "c": 5.76}, "sites": [["Ba", "4i", 0, 0.3535, 0], ["Ba", "4j", 0, 0.144, 0.5], ["Rh", "2a", 0, 0, 0], ["Sb", "2c", 0.5, 0, 0.5], ["O", "4i", 0, 0.158, 0], ["O", "4j", 0, 0.3509, 0.5], ["O", "8o", 0.2535, 0, 0.2576]], "relaxed_in": "r²SCAN", "starting_structure": "a guess, made by putting other elements into another crystal's structure, and relaxing or resizing it with learned potentials"}, "ground_state": {"method": "r²SCAN", "program": "our DFT code", "energy_above_hull_meV_per_atom": 0, "magnetic_order": "none"}, "notes_on_the_results": {"notes": ["Charges from +1 to −1 were calculated, in a supercell of 84 atoms whose images lie 11.5 Å apart. There, at one mean-value k-point, away from Γ, VASP relaxed 13 defect structures with PBEsol, and then, with r²SCAN, the best at each charge that the defect held. A relaxation stops, often at its first step in the second functional, once it is predicted to gain under 4 meV more in the first or 8 meV in the second, and that gain is counted. One that runs out of steps may have up to 50 meV left. The size correction (after Kumagai and Oba) uses a static permittivity of 12.8 to 15.8 by axis. Of three sites it is on the one that is lowest at a charge of −1, by 0.28 and 0.42 eV in PBEsol. Its other charges were started only there, and on another site its levels may differ.", "VASP then ran HSE06 on three of the defect's structures and on the perfect cell, with the atoms held. Those are the states that were stable in r²SCAN or might become so, and the hybrid hasn't tested any other charge. The valence-band top is the perfect cell's highest level, moved by r²SCAN's step from its k-point to the true top, and the gap of 1.8 eV is HSE06's by our DFT code. These values leave out spin–orbit coupling, which narrows the ground state's gap by 0.02 eV.", "As the Fermi level rises through the gap, the defect's charge goes from +1 to 0, then −1. (+1/0) lies 0.66 eV above the valence-band top and 1.18 eV below the conduction-band bottom. (0/−1) lies 1.40 eV above the valence-band top and 0.44 eV below the conduction-band bottom.", "Counting from the valence-band top, the study from r²SCAN's energies, in the same gap, has (+1/0) at 0.97 eV; (0/−1) at 1.60 eV.", "At a charge of −1, it has 1 Sb at 1.97 Å, 1 Rh at 2.03 Å and 4 Ba at 2.66 to 2.95 Å, where O had 1 Sb at 1.99 Å, 1 Rh at 2.08 Å and 4 Ba at 2.79 to 2.83 Å. At a charge of 0, with one unpaired electron and 85% of the atoms' spin on one N and one Rh, it has 1 Rh at 1.91 Å, 1 Sb at 2.06 Å and 4 Ba at 2.72 to 2.97 Å, where O had 1 Sb at 1.99 Å, 1 Rh at 2.08 Å and 4 Ba at 2.79 to 2.83 Å. At a charge of +1, with two unpaired electrons and 87% of the atoms' spin on one Rh and one N, it has 1 Rh at 1.83 Å, 1 Sb at 2.15 Å and 4 Ba at 2.88 Å, where O had 1 Sb at 1.99 Å, 1 Rh at 2.08 Å and 4 Ba at 2.79 to 2.83 Å.", "At a charge of +1, HSE06 leaves a force of 0.8 eV/Å, net of any in the perfect cell, on an atom, so that state might gain up to some tenths of an eV by relaxing.", "The remaining notes are on the crystal's structure and ground state.", "In our tests on compounds of Rh, Ir, Pd, Pt or Au with oxygen or a halogen, so narrow a gap in r²SCAN was typically 45 to 65% narrower than HSE06's, which may itself be too wide."], "on_the_method": {"known_error": "Only two deep acceptors' levels were checked, which were 0.06 and 0.13 eV deeper than measured."}}, "run_times": {"this_property": ["Our DFT code, r²SCAN single point (14 atoms, 48 k-points): 5 s on 4 vCPUs (AMD EPYC).", "Our DFT code, HSE06 single point with band energies (14 atoms, 90 k-points, bands at 4 k-points): 2.3 min on 16 vCPUs (Intel Xeon).", "Our DFT code, r²SCAN single point with band energies (14 atoms, 90 k-points, bands at 4 k-points): 10 s on 4 vCPUs (AMD EPYC).", "Our DFT code, r²SCAN DFPT Γ-point phonons, permittivity and Born charges with their ground state (14 atoms, 200 k-points, further k-points of its own for the field's response): 98 s on 16 vCPUs (AMD EPYC).", "pydefect, finite-size charge corrections, 13 runs: 2 to 4 s each on 4 vCPUs, summing to 29 s.", "Its runs, timed or not, include those on the perfect crystal, and the semilocal search for the defect's structures."]}}